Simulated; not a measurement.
{"series": "Permittivity and gap: perovskite CaTiO₃ with 1 La for Ca and 1 M for Ca in 8 formula units, in the lowest arrangement found, stress-free", "what_changes": "M", "about": "These values are gathered from the members' own records, and the series may have further members that aren't given here. A pair of members is compared in the methods that have both. The methods disagree on it if two put it in opposite orders, each by more than any stated margin, and it's otherwise too close to tell if one is within that margin. Signs are counted likewise. A percentage is null where the mean size is within the margin. Agreement between methods doesn't show that they're right.", "quantities": [{"quantity": "1000 over the mean static permittivity", "methods_and_checks": ["DFT in VASP at 0 K, in small ordered cells, from structures that the learned potential PET-MAD proposed. Each functional has its own relaxations. A ferroelectric cell's permittivity is that of one frozen domain. So a dopant or strain that makes it more polar can lower it here, and yet raise it at room temperature, by bringing the Curie point nearer. No such permittivity has a check against measurements. Of the checks against measurements that bear on such cells, r²SCAN+rVV10 passed 2 and missed 3, as the members' records say. It missed the check of changes with doping and alloying. A doped cell is one arrangement in one shape of cell, either of which can decide the sign of a change. Undoped CaTiO₃'s permittivity in r²SCAN+rVV10 is about 290 to 590 along its axes, against a measured 170 at room temperature (quoted by Železný and others)."], "members": [{"member": "K", "note": "By formal charges, its ions' shifts give a polarisation in µC/cm² of 24.5 in r²SCAN+rVV10, 27.3 in PBEsol and 25.3 in the LDA. Its own record lists a doubt.", "r²SCAN+rVV10": 6.9, "PBEsol": 9.0, "LDA": 8.8}, {"member": "Li", "note": "By formal charges, its ions' shifts give a polarisation in µC/cm² of 20.1 in r²SCAN+rVV10, 21.3 in PBEsol and 18 in the LDA. Its own record lists a doubt.", "r²SCAN+rVV10": 8.6, "PBEsol": 7.9, "LDA": 9.7}, {"member": "Na", "note": "By formal charges, its ions' shifts give a polarisation in µC/cm² of 11.9 in r²SCAN+rVV10, 13.7 in PBEsol and 8.6 in the LDA. Its own record lists a doubt.", "r²SCAN+rVV10": 5.5, "PBEsol": 5.0, "LDA": 7.1}], "agreement": {"margin": 0.3, "all methods": {"on_each_member's_sign": {"agree": 3, "disagree": 0}, "on_each_pair's_order": {"agree": 2, "disagree": 1}}, "PBEsol against r²SCAN+rVV10": {"on_each_member's_sign": {"agree": 3, "disagree": 0}, "on_each_pair's_order": {"agree": 2, "disagree": 1}, "mean_difference": 0.3, "mean_absolute_difference_as_percent_of_the_mean_size": 15.7, "mean_absolute_difference_in_changes_between_members_as_percent_of_their_mean_size": 90.3}, "LDA against r²SCAN+rVV10": {"on_each_member's_sign": {"agree": 3, "disagree": 0}, "on_each_pair's_order": {"agree": 3, "disagree": 0}, "mean_difference": 1.53, "mean_absolute_difference_as_percent_of_the_mean_size": 21.9, "mean_absolute_difference_in_changes_between_members_as_percent_of_their_mean_size": 25.8}}}, {"quantity": "the permittivity between fields of ±1 MV/cm along the most polarisable axis", "methods_and_checks": ["DFT in VASP at 0 K, in small ordered cells, from structures that the learned potential PET-MAD proposed. Each functional has its own relaxations. Of the checks against measurements that bear on such cells, r²SCAN+rVV10 passed none and missed 1, as the members' records say. A doped cell is one arrangement in one shape of cell, either of which can decide the sign of a change."], "members": [{"member": "K", "note": "The field switches it in every functional. Its own record lists a doubt.", "r²SCAN+rVV10": 329.0, "PBEsol": 338.0, "LDA": 318.0}, {"member": "Li", "note": "The field switches it in r²SCAN+rVV10 and PBEsol. Its own record lists a doubt.", "r²SCAN+rVV10": 161.0, "PBEsol": 175.0, "LDA": 130.0}, {"member": "Na", "note": "Its own record lists a doubt.", "r²SCAN+rVV10": 160.0, "PBEsol": 168.0, "LDA": 133.0}], "agreement": {"margin": 9.5, "all methods": {"on_each_member's_sign": {"agree": 3, "disagree": 0}, "on_each_pair's_order": {"agree": 2, "disagree": 0, "too_close_to_tell": 1}}, "PBEsol against r²SCAN+rVV10": {"on_each_member's_sign": {"agree": 3, "disagree": 0}, "on_each_pair's_order": {"agree": 2, "disagree": 0, "too_close_to_tell": 1}, "mean_difference": 10.3, "mean_absolute_difference_as_percent_of_the_mean_size": 4.8, "mean_absolute_difference_in_changes_between_members_as_percent_of_their_mean_size": 3.6}, "LDA against r²SCAN+rVV10": {"on_each_member's_sign": {"agree": 3, "disagree": 0}, "on_each_pair's_order": {"agree": 2, "disagree": 0, "too_close_to_tell": 1}, "mean_difference": -23.0, "mean_absolute_difference_as_percent_of_the_mean_size": 10.6, "mean_absolute_difference_in_changes_between_members_as_percent_of_their_mean_size": 11.8}}}, {"quantity": "the gap, in eV", "methods_and_checks": ["DFT in VASP at 0 K, in small ordered cells, from structures that the learned potential PET-MAD proposed. Each functional has its own relaxations, but for the hybrids and any G₀W₀, which are on the r²SCAN+rVV10 structures. Of the checks against measurements that bear on such cells, HSE06 passed 1 and missed none, as the members' records say. A doped cell is one arrangement in one shape of cell, either of which can decide the sign of a change."], "members": [{"member": "K", "note": "Its own record lists a doubt.", "r²SCAN+rVV10": 3.0, "PBEsol": 2.67, "LDA": 2.62, "HSE06": 4.17, "dielectric-dependent hybrid": 4.14}, {"member": "Li", "note": "Its own record lists a doubt.", "r²SCAN+rVV10": 2.9, "PBEsol": 2.53, "LDA": 2.52, "HSE06": 4.08, "dielectric-dependent hybrid": 4.02}, {"member": "Na", "note": "Its own record lists a doubt.", "r²SCAN+rVV10": 2.82, "PBEsol": 2.43, "LDA": 2.39, "HSE06": 3.97, "dielectric-dependent hybrid": 3.9}], "agreement": {"margin": 0.02, "all methods": {"on_each_member's_sign": {"agree": 3, "disagree": 0}, "on_each_pair's_order": {"agree": 3, "disagree": 0}}, "PBEsol against r²SCAN+rVV10": {"on_each_member's_sign": {"agree": 3, "disagree": 0}, "on_each_pair's_order": {"agree": 3, "disagree": 0}, "mean_difference": -0.363, "mean_absolute_difference_as_percent_of_the_mean_size": 12.5, "mean_absolute_difference_in_changes_between_members_as_percent_of_their_mean_size": 33.3}, "LDA against r²SCAN+rVV10": {"on_each_member's_sign": {"agree": 3, "disagree": 0}, "on_each_pair's_order": {"agree": 3, "disagree": 0}, "mean_difference": -0.397, "mean_absolute_difference_as_percent_of_the_mean_size": 13.6, "mean_absolute_difference_in_changes_between_members_as_percent_of_their_mean_size": 27.8}, "HSE06 against r²SCAN+rVV10": {"on_each_member's_sign": {"agree": 3, "disagree": 0}, "on_each_pair's_order": {"agree": 3, "disagree": 0}, "mean_difference": 1.17, "mean_absolute_difference_as_percent_of_the_mean_size": 40.1, "mean_absolute_difference_in_changes_between_members_as_percent_of_their_mean_size": 16.7}, "dielectric-dependent hybrid against r²SCAN+rVV10": {"on_each_member's_sign": {"agree": 3, "disagree": 0}, "on_each_pair's_order": {"agree": 3, "disagree": 0}, "mean_difference": 1.11, "mean_absolute_difference_as_percent_of_the_mean_size": 38.3, "mean_absolute_difference_in_changes_between_members_as_percent_of_their_mean_size": 33.3}}}]}